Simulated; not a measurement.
{"subject": "A step of wet etching: the Si–H bond of Si(AsH₂)(SiH₃)(OH)–H, attacked in water by HF, with 3 further water molecules", "context": "The cluster is a free molecule that stands for one site of silicon with arsenic, with no lattice to hold it. The etchant is met in dilute HF. Clusters and etchants are crossed systematically, so this needn't be a workable etch, and one step's rate isn't a film's etch rate.", "cluster_smiles": "O[Si:1]([SiH3])([AsH2])[H:2]", "etchant_smiles": "[FH:3]", "numbered_atoms": "1 is the centre, 2 leaves it, and 3 or an atom like it attacks. Protons on N, O, S and halogens are free to move, so the names are of the starting forms.", "total_charge": 0, "method": {"search": "A learned potential (OrbMol-v2), with a correction for the solvent that we fitted to DFT, searched at random for the complexes, intermediates and saddles, with protons passing directly or by way of the other molecules. It kept only paths on which the named etchant breaks the named bond, though a water may bind the centre too, and which leave the cluster's other bonds whole. So an attack by another of the molecules, on another bond or on a capping group may be faster. Most of that search ran on a quicker network that we taught to copy the potential, which then refined the lowest. All structures are closed shells, so no path by way of radicals, or of the solid's own electrons and holes, was searched.", "structures_and_vibrations": "B3LYP-D4 in PySCF, in a C-PCM continuum of water with SMD's radii (but at least 2 Å for metals), then converged the lowest candidates, followed each saddle downhill to both its ends by relaxations in short steps, and gave the vibrations, by differences of its forces. Its basis is def2-SVP on H to F, and def2-TZVP on heavier atoms without the main groups' f functions, with diffuse functions on N, chalcogens and halogens. Every structure, vibration and energy here is from DFT or beyond. ", "energies": "Final energies are single points by PySCF, in the def2-TZVPD basis with density fitting, in SMD's continuum of water at 25 °C, with SMD18's radii for Br and I and at least 2 Å for each metal. Elements past Kr have def2's scalar-relativistic core potentials, and there is no other relativity, no spin–orbit coupling and no counterpoise correction. The second continuum is C-PCM, with 1.2 times the van der Waals radii (1.32 Å for H, and at least 2.4 Å for metals) and no surface tensions. The values in a vacuum are on the same structures. There most ions with two or more negative charges don't bind their last electrons, which only the basis holds in. CCSD(T) is a composite estimate of its basis limit in a vacuum, with ωB97M-V's solvation energy added: Hartree–Fock in quadruple zeta, MP2's correlation extrapolated from triple and quadruple zeta (both by PySCF), and Psi4's DLPNO-CCSD(T) less its local MP2 in triple zeta, with its normal cut-offs, but for a tight one on pairs and looser ones on triples. The bases are jun-cc-pV(n+d)Z for H, B to F and Al to Cl, cc-pwCVnZ for the d block, and aug-cc-pwCVnZ less its highest diffuse shell for the heavier p block, with core potentials from Cu on. The d block's outer cores and the heavier p block's d shells are correlated, and other cores are frozen. On 14 small reactions of ours, the local approximation was 0.014 eV (0.6% of their mean size) from canonical CCSD(T) on average, and at most 0.04 eV (3%), and bound every complex a little too weakly.", "charges_and_bond_orders": "Charges, Wiberg's bond orders (both in intrinsic atomic orbitals) and frontier levels are ωB97M-V's in SMD. Atoms are numbered by their lines in that point's own structure, and angles are in degrees.", "free_energies": "A free energy adds to each method's energy the zero-point and thermal terms of a rigid rotor and harmonic oscillator, with Grimme's free-rotor entropy for soft modes, at 1 mol/L. Each state is the lowest arrangement that was found for it, with no symmetry number or entropy of conformers, so values are for one bond. Changes of conformer and of hydrogen bonds, the moves of protons away from an intermediate's centre or within the reactants' and products' complexes, and a metal's uptake of water are all taken to be fast.", "barriers_and_rates": "The barrier is the largest rise in free energy along the path, from the separate reactants, their complex, or any intermediate that is reached before that rise's top. B3LYP-D4, with estimated thermal terms, judges which minima off the path are so reached. But where such a minimum seemed deep enough to raise the barrier, and its way in lay within about 30 kJ/mol of that top, ωB97M-V at 25 °C settles it for all methods. Every method's barrier is along the path that is lowest by ωB97M-V, which needn't be its own lowest. Rates are Eyring's, with no tunnelling or recrossing. The continuum is that of pure water at 25 °C at every temperature, which is a rough stand-in for a hot or concentrated bath, and its own entropy is counted in the energy. Bringing molecules together costs a gas's entropy here, so a barrier from the separate reactants probably grows too fast with temperature, by roughly 15 kJ/mol in 100 K, and these rates give no reliable activation energy."}, "known_errors": "These calculations missed their check against measurements, in every method. On 31 measured rates of molecules in water, ωB97M-V's barriers are 13 kJ/mol (17%) off on average, which is over a hundredfold in rate. It orders 49 of 53 clearly different pairs of molecules' rates rightly, but its differences are about as far off as the measured ones are large. Against 19 etch rates of Si, Ge and their compounds, each taken as one site's barrier, it's 27 kJ/mol (30%) off, and orders only 16 of 21 clear pairs rightly, so it doesn't predict selectivities. Its 22 activation energies are 30 kJ/mol (51%) too low on average. No molecule tested an oxidation, fluoride's attack on Si, or any bond of Si or Ge but Si–O, and nothing tested HfO₂, ZrO₂, a low-k film or any III–V compound but AlN. For Si–Si and Si–H bonds, ωB97M-V's barriers are 4 kJ/mol (5%) off on average against five etch rates of silicon, in baths with no oxidant. In our own tests, three new searches in place of the one, with an earlier and less thorough way of following them up, moved 102 barriers by 4 kJ/mol (6%) on average, 13 of them by over 10, and by at most 26. Converging and vibrating the structures again in a triple-zeta basis on every atom moved 21 smaller cases' barriers by 1.2 kJ/mol (1.4%) on average, and by at most 4. The forces leave out the grid's response. Adding it, on a finer grid, moved 34 structures' free energies by 0.3 kJ/mol on average (0.4% of a typical barrier), and by at most 3.", "separate_reactants": {"about": "The zero of every level is the cluster alone at 1 mol/L, and the etchant together with its waters at 1 mol/L, each in the continuum.", "cluster": {"centre": "Si2", "centre's_charge": 0.81, "centre's_neighbours": [{"atoms": "Si2–H6", "group": "H, which leaves", "length_ang": 1.491, "bond_order": 0.89, "charge": -0.17}, {"atoms": "Si2–O1", "group": "OH", "length_ang": 1.672, "bond_order": 0.74, "charge": -0.91, "hydrogen_bonds_accepted": 0, "angle_from_the_leaving_atom": 110}, {"atoms": "Si2–Si3", "group": "SiH₃", "length_ang": 2.342, "bond_order": 0.97, "charge": 0.37, "angle_from_the_leaving_atom": 111}, {"atoms": "Si2–As4", "group": "AsH₂", "length_ang": 2.384, "bond_order": 0.96, "charge": -0.08, "angle_from_the_leaving_atom": 106}], "highest_filled_eV": -8.838, "lowest_empty_eV": 0.883}, "etchant_with_its_waters": {"molecules": "HF + 3 H₂O", "highest_filled_eV": -11.694}}, "mechanism": "associative: the centre takes a new group, and the bond breaks afterwards", "lowest_path_found": [{"point": "the reactants' complex", "molecules": "AsSi₂H₇O + HF + 3 H₂O", "free_energy_at_25_C_kJ_per_mol": {"ωB97M-V": 19.9, "PBE0-D3(BJ)": 13.0, "r²SCAN-D4": 14.4, "LC-ωPBE-D3(BJ)": 17.8, "ωB97M-V in C-PCM": 22.2}, "energy_without_thermal_terms_by_ωB97M-V_kJ_per_mol": -31.3, "centre": "Si2", "centre's_charge": 0.8, "centre's_neighbours": [{"atoms": "Si2–H5", "group": "H, which leaves", "length_ang": 1.485, "bond_order": 0.92, "charge": -0.14}, {"atoms": "Si2–O1", "group": "OH", "length_ang": 1.669, "bond_order": 0.74, "charge": -0.9, "hydrogen_bonds_accepted": 1, "angle_from_the_leaving_atom": 106}, {"atoms": "Si2–Si3", "group": "SiH₃", "length_ang": 2.349, "bond_order": 0.95, "charge": 0.35, "angle_from_the_leaving_atom": 112}, {"atoms": "Si2–As4", "group": "AsH₂", "length_ang": 2.388, "bond_order": 0.94, "charge": -0.09, "angle_from_the_leaving_atom": 108}], "imaginary_modes_counted_as_real_per_cm": ["8i"]}, {"point": "saddle 1", "what": "Between the two ends of its descents, Si2–F6 forms and H16 moves from F6 to O7.", "unstable_mode_per_cm": "165i", "that_mode_mostly_changes": ["Si2–F6", "F6–H16"], "free_energy_at_25_C_kJ_per_mol": {"ωB97M-V": 57.4, "PBE0-D3(BJ)": 58.3, "r²SCAN-D4": 53.0, "LC-ωPBE-D3(BJ)": 58.7, "ωB97M-V in C-PCM": 61.0}, "energy_without_thermal_terms_by_ωB97M-V_kJ_per_mol": 1.6, "centre": "Si2", "centre's_charge": 0.88, "centre's_neighbours": [{"atoms": "Si2–H5", "group": "H, which leaves", "length_ang": 1.481, "bond_order": 0.89, "charge": -0.17}, {"atoms": "Si2–O1", "group": "OH", "length_ang": 1.697, "bond_order": 0.69, "charge": -0.87, "hydrogen_bonds_accepted": 1, "angle_from_the_leaving_atom": 116}, {"atoms": "Si2–Si3", "group": "SiH₃", "length_ang": 2.344, "bond_order": 0.95, "charge": 0.35, "angle_from_the_leaving_atom": 119}, {"atoms": "Si2–As4", "group": "AsH₂", "length_ang": 2.446, "bond_order": 0.86, "charge": -0.21, "angle_from_the_leaving_atom": 97}, {"atoms": "Si2–F6", "group": "F", "length_ang": 2.174, "bond_order": 0.19, "charge": -0.64, "hydrogen_bonds_accepted": 1, "angle_from_the_leaving_atom": 79}], "other_changing_bonds": [{"atoms": "F6–H16", "length_ang": 1.311, "bond_order": 0.27}, {"atoms": "O7–H16", "length_ang": 1.081, "bond_order": 0.56}]}, {"point": "intermediate 1", "what": "an adduct", "molecules": "AsSi₂H₇OF⁻ + H₃O⁺ + 2 H₂O", "free_energy_at_25_C_kJ_per_mol": {"ωB97M-V": 47.9, "PBE0-D3(BJ)": 47.0, "r²SCAN-D4": 41.9, "LC-ωPBE-D3(BJ)": 51.0, "ωB97M-V in C-PCM": 54.6}, "energy_without_thermal_terms_by_ωB97M-V_kJ_per_mol": -14.7, "centre": "Si2", "centre's_charge": 1.01, "centre's_neighbours": [{"atoms": "Si2–H5", "group": "H, which leaves", "length_ang": 1.488, "bond_order": 0.87, "charge": -0.19}, {"atoms": "Si2–O1", "group": "OH", "length_ang": 1.723, "bond_order": 0.64, "charge": -0.85, "hydrogen_bonds_accepted": 1, "angle_from_the_leaving_atom": 120}, {"atoms": "Si2–Si3", "group": "SiH₃", "length_ang": 2.35, "bond_order": 0.93, "charge": 0.3, "angle_from_the_leaving_atom": 121}, {"atoms": "Si2–As4", "group": "AsH₂", "length_ang": 2.576, "bond_order": 0.69, "charge": -0.33, "angle_from_the_leaving_atom": 88}, {"atoms": "Si2–F6", "group": "F", "length_ang": 1.779, "bond_order": 0.39, "charge": -0.64, "hydrogen_bonds_accepted": 1, "angle_from_the_leaving_atom": 90}]}, {"point": "saddle 2", "what": "Between the two ends of its descents, Si2–H5 breaks and H17 moves from O7 to H5.", "unstable_mode_per_cm": "969i", "that_mode_mostly_changes": ["O7–H17", "H5–H17"], "free_energy_at_25_C_kJ_per_mol": {"ωB97M-V": 67.0, "PBE0-D3(BJ)": 58.4, "r²SCAN-D4": 47.0, "LC-ωPBE-D3(BJ)": 68.2, "ωB97M-V in C-PCM": 71.0}, "energy_without_thermal_terms_by_ωB97M-V_kJ_per_mol": 21.4, "centre": "Si2", "centre's_charge": 1.1, "centre's_neighbours": [{"atoms": "Si2–H5", "group": "H, which leaves", "length_ang": 1.767, "bond_order": 0.36, "charge": -0.28}, {"atoms": "Si2–O1", "group": "OH", "length_ang": 1.694, "bond_order": 0.68, "charge": -0.87, "hydrogen_bonds_accepted": 1, "angle_from_the_leaving_atom": 86}, {"atoms": "Si2–Si3", "group": "SiH₃", "length_ang": 2.344, "bond_order": 0.91, "charge": 0.33, "angle_from_the_leaving_atom": 80}, {"atoms": "Si2–As4", "group": "AsH₂", "length_ang": 2.386, "bond_order": 0.9, "charge": -0.11, "angle_from_the_leaving_atom": 85}, {"atoms": "Si2–F6", "group": "F", "length_ang": 1.709, "bond_order": 0.48, "charge": -0.65, "hydrogen_bonds_accepted": 0, "angle_from_the_leaving_atom": 179}], "other_changing_bonds": [{"atoms": "H5–H17", "length_ang": 1.016, "bond_order": 0.38}, {"atoms": "O7–H17", "length_ang": 1.225, "bond_order": 0.43}]}, {"point": "the products' complex", "molecules": "AsSi₂H₆OF + H₂ + 3 H₂O", "free_energy_at_25_C_kJ_per_mol": {"ωB97M-V": -71.9, "PBE0-D3(BJ)": -62.4, "r²SCAN-D4": -73.0, "LC-ωPBE-D3(BJ)": -65.8, "ωB97M-V in C-PCM": -68.9}, "energy_without_thermal_terms_by_ωB97M-V_kJ_per_mol": -107.4, "centre": "Si2", "centre's_charge": 1.2, "centre's_neighbours": [{"atoms": "Si2–H5", "group": "H₂, which leaves", "length_ang": 4.309, "bond_order": 0, "charge": -0.0}, {"atoms": "Si2–O1", "group": "OH", "length_ang": 1.642, "bond_order": 0.79, "charge": -0.91, "hydrogen_bonds_accepted": 1}, {"atoms": "Si2–Si3", "group": "SiH₃", "length_ang": 2.348, "bond_order": 0.93, "charge": 0.34}, {"atoms": "Si2–As4", "group": "AsH₂", "length_ang": 2.374, "bond_order": 0.93, "charge": -0.1}, {"atoms": "Si2–F6", "group": "F", "length_ang": 1.641, "bond_order": 0.59, "charge": -0.59, "hydrogen_bonds_accepted": 0}]}], "barrier": {"at_25_C_kJ_per_mol": {"ωB97M-V": 67.0, "PBE0-D3(BJ)": 58.4, "r²SCAN-D4": 53.0, "LC-ωPBE-D3(BJ)": 68.2, "ωB97M-V in C-PCM": 71.0}, "range_over_the_methods_kJ_per_mol": 18.0, "that_range_as_percent_of_ωB97M-V's_barrier": 27, "by_ωB97M-V_it_runs": "from the separate reactants to saddle 2", "its_parts_by_ωB97M-V_kJ_per_mol": {"energy_in_a_vacuum": 13.3, "the_continuum": 8.0, "zero_point_energy": -3.9, "thermal_enthalpy": 0.6, "minus_T_times_entropy": 48.9}, "the_same_rise_by_the_structures'_B3LYP-D4_kJ_per_mol": 74.5}, "rates": [{"celsius": 25, "barrier_by_ωB97M-V_kJ_per_mol": 67.0, "log10_of_the_rate_per_second_with_1_mol_per_L_of_etchant": {"ωB97M-V": 1.1, "PBE0-D3(BJ)": 2.6, "r²SCAN-D4": 3.5, "LC-ωPBE-D3(BJ)": 0.8, "ωB97M-V in C-PCM": 0.4}, "log10_of_the_dilute_rate_constant_from_the_separate_reactants_by_ωB97M-V_L_per_mol_s": 1.1}, {"celsius": 80, "barrier_by_ωB97M-V_kJ_per_mol": 76.5, "log10_of_the_rate_per_second_with_1_mol_per_L_of_etchant": {"ωB97M-V": 1.6, "PBE0-D3(BJ)": 2.8, "r²SCAN-D4": 3.6, "LC-ωPBE-D3(BJ)": 1.4, "ωB97M-V in C-PCM": 1.0}}], "other_minima": [{"point": "intermediate 2", "what": "an adduct", "molecules": "AsSi₂H₈OF + 3 H₂O", "free_energy_at_25_C_kJ_per_mol": {"ωB97M-V": 10.9, "PBE0-D3(BJ)": 18.4, "r²SCAN-D4": 20.0, "LC-ωPBE-D3(BJ)": 14.9, "ωB97M-V in C-PCM": 13.8}, "energy_without_thermal_terms_by_ωB97M-V_kJ_per_mol": -38.4, "centre": "Si2", "centre's_charge": 0.84, "centre's_neighbours": [{"atoms": "Si2–H5", "group": "H, which leaves", "length_ang": 1.479, "bond_order": 0.91, "charge": -0.16}, {"atoms": "Si2–O1", "group": "OH₂", "length_ang": 2.365, "bond_order": 0.19, "charge": -0.77, "hydrogen_bonds_accepted": 0, "angle_from_the_leaving_atom": 77}, {"atoms": "Si2–Si3", "group": "SiH₃", "length_ang": 2.342, "bond_order": 0.96, "charge": 0.37, "angle_from_the_leaving_atom": 118}, {"atoms": "Si2–As4", "group": "AsH₂", "length_ang": 2.386, "bond_order": 0.96, "charge": -0.06, "angle_from_the_leaving_atom": 114}, {"atoms": "Si2–F6", "group": "F", "length_ang": 1.687, "bond_order": 0.52, "charge": -0.64, "hydrogen_bonds_accepted": 0, "angle_from_the_leaving_atom": 98}], "imaginary_modes_counted_as_real_per_cm": ["58i", "8i"]}], "net_reaction": {"about": "That bond's reaction with the neutral reagent, between separate molecules in the continuum with no explicit water, each at 1 mol/L but for water, which is pure. Against eight measured equilibria, ωB97M-V's net reactions are 28 kJ/mol (109%) too favourable for the four in which HF replaces a borate's OH, and 6 (47%) off on average for the rest. Against the NBS tables (Wagman et al., J. Phys. Chem. Ref. Data 11, Suppl. 2, 1982), ωB97M-V in SMD hydrates a lone HF 14 kJ/mol (43%) too weakly, and a water 4 kJ/mol (16%) too strongly, which by itself makes the side with HF too high.", "smiles": "F + O[SiH]([SiH3])[AsH2] >> O[Si](F)([SiH3])[AsH2] + [H][H]", "free_energy_at_25_C_kJ_per_mol": {"ωB97M-V": -113.5, "PBE0-D3(BJ)": -103.0, "r²SCAN-D4": -119.3, "LC-ωPBE-D3(BJ)": -107.2, "CCSD(T)": -110.7, "ωB97M-V in C-PCM": -117.2}, "energy_without_thermal_terms_by_ωB97M-V_kJ_per_mol": -109.7}, "other_saddles_or_held_points": {"about": "These are the structures' own B3LYP-D4 energies, with no thermal terms, above the reactants' complex. None is on the paths above.", "list": [{"between": ["the reactants' complex", "intermediate 2"], "is_a_saddle": true, "energy_kJ_per_mol": 63.4, "changing_bonds_ang": ["O–H 1.57", "Si–F 1.93", "F–H 1.50", "O–H 1.02", "O–H 1.24", "O–H 1.18"]}, {"between": ["the products' complex", "intermediate 2"], "is_a_saddle": true, "energy_kJ_per_mol": 78.2, "changing_bonds_ang": ["Si–H 1.71", "H–H 1.05", "O–H 1.18", "O–H 1.03", "O–H 1.55"]}]}, "starts_in_the_search": 9352, "series": ["Si(SiH₃)(OH)R–H, in which what changes is the group R on the centre", "Si(AsH₂)(SiH₃)(OH)–H with each etchant"], "structures_ang": {"the separate cluster": ["O 1.870 1.050 0.002", "Si 0.377 0.521 -0.535", "Si -0.984 0.382 1.365", "As 0.596 -1.559 -1.680", "H 2.586 1.131 -0.648", "H -0.181 1.488 -1.523", "H -1.106 1.683 2.079", "H -0.428 -0.624 2.308", "H -2.342 -0.058 0.949", "H -0.911 -1.631 -1.917", "H 0.523 -2.383 -0.398"], "the reactants' complex": ["O 0.011 -1.369 0.357", "Si -0.946 -1.039 -0.970", "Si -3.210 -0.930 -0.354", "As -0.232 0.998 -1.992", "H -0.689 -2.141 -1.932", "F 1.690 2.235 1.616", "O 2.843 1.312 -0.277", "O -0.211 0.410 2.325", "O 2.731 -1.339 -0.010", "H -0.077 -0.730 1.123", "H -3.702 -2.195 0.258", "H -3.389 0.167 0.636", "H -4.044 -0.626 -1.548", "H -1.316 0.926 -3.064", "H -1.074 1.868 -1.064", "H 2.188 1.843 0.794", "H 2.290 1.468 -1.065", "H 2.855 0.316 -0.169", "H 0.429 1.122 2.103", "H -1.083 0.833 2.291", "H 1.763 -1.447 0.161", "H 3.172 -1.681 0.783"], "saddle 1": ["O 1.069 1.541 -0.807", "Si 1.184 1.280 0.866", "Si -0.554 0.060 1.859", "As 0.713 3.515 1.741", "H 2.558 1.147 1.404", "F 1.685 -0.733 0.213", "O 0.480 -1.994 -1.422", "O -0.544 0.122 -2.492", "O -1.261 -3.487 -0.151", "H 0.949 2.479 -1.024", "H -1.358 -0.629 0.814", "H -1.487 0.931 2.629", "H -0.039 -0.973 2.798", "H 1.563 4.272 0.720", "H -0.579 3.716 0.951", "H 1.037 -1.457 -0.667", "H -0.018 -1.256 -1.916", "H -0.207 -2.570 -0.956", "H -0.019 0.708 -1.889", "H -1.472 0.274 -2.253", "H -1.888 -2.911 0.317", "H -1.812 -4.034 -0.735"], "intermediate 1": ["O 1.072 -1.336 -0.269", "Si 1.247 0.041 -1.291", "Si -0.382 1.732 -1.198", "As -0.040 -1.077 -3.222", "H 2.417 0.140 -2.205", "F 2.216 0.771 0.011", "O 0.036 -0.964 2.054", "O 1.309 1.214 2.489", "O -2.466 -0.478 1.643", "H 0.601 -2.061 -0.708", "H -1.720 1.121 -0.944", "H -0.473 2.429 -2.513", "H -0.183 2.782 -0.157", "H -1.195 -1.689 -2.425", "H 0.769 -2.376 -3.190", "H 1.707 1.207 1.586", "H -0.957 -0.784 1.897", "H 0.450 -1.172 1.138", "H 0.745 2.003 2.516", "H 0.475 -0.077 2.336", "H -2.603 -0.156 0.737", "H -3.024 -1.270 1.717"], "saddle 2": ["O 0.444 -1.192 -1.305", "Si -0.527 0.195 -1.346", "Si -2.854 -0.091 -1.361", "As 0.477 2.225 -0.595", "H -0.803 -0.113 0.372", "F -0.268 0.455 -3.015", "O 0.546 -0.618 2.088", "O 2.374 1.318 2.148", "O 1.658 -2.563 0.703", "H 2.140 1.826 1.347", "H -3.199 -1.483 -0.955", "H -3.518 0.173 -2.670", "H -3.452 0.827 -0.353", "H 0.072 3.102 -1.772", "H -0.718 2.618 0.261", "H 2.267 1.947 2.880", "H -0.185 -0.317 1.153", "H 1.229 0.116 2.155", "H 1.028 -1.416 1.708", "H 1.245 -3.433 0.815", "H 1.221 -2.161 -0.089", "H 0.822 -1.416 -2.171"], "the products' complex": ["O 1.485 0.256 0.767", "Si 1.311 0.749 -0.790", "Si 1.844 -1.068 -2.178", "As -0.811 1.767 -1.094", "H -2.068 -1.884 -1.259", "F 2.413 1.932 -1.074", "O -2.010 0.567 2.188", "O -0.546 -1.665 1.461", "O 0.416 1.728 2.677", "H 1.139 0.853 1.501", "H 1.775 -0.642 -3.599", "H 0.854 -2.150 -1.948", "H 3.208 -1.587 -1.891", "H -1.486 0.399 -1.114", "H -0.645 1.800 -2.611", "H 0.245 -1.150 1.200", "H -2.208 -2.625 -1.150", "H -2.342 0.964 1.367", "H -0.873 -2.053 0.634", "H -0.518 1.417 2.558", "H 0.401 2.672 2.458", "H -1.586 -0.279 1.900"], "intermediate 2": ["O 0.145 1.146 0.175", "Si -1.825 -0.094 -0.242", "Si -2.347 0.922 1.803", "As -0.328 -1.952 -0.255", "H -1.707 0.771 -1.435", "F -3.281 -0.851 -0.634", "O 2.146 -1.258 -2.613", "O 1.950 0.207 2.042", "O 1.509 1.387 -2.174", "H 0.667 1.252 -0.660", "H -2.514 2.393 1.649", "H -1.266 0.679 2.793", "H -3.615 0.378 2.365", "H -1.406 -3.008 -0.043", "H 0.008 -1.855 1.225", "H 0.781 0.807 0.849", "H 1.491 -1.661 -2.007", "H 1.893 -1.577 -3.494", "H 1.871 0.670 2.891", "H 1.703 -0.710 2.243", "H 2.333 1.889 -2.088", "H 1.790 0.463 -2.389"]}, "run_times": ["search by a learned potential (OrbMol-v2) plus a model of solvation, 4 runs (11 to 22 atoms): 32 to 964 s each on 16 vCPUs (AMD EPYC).", "convergence of saddles, with the descents to their ends, by B3LYP-D4 in C-PCM water, in PySCF, 4 runs (22 atoms): 462 to 592 s each on 8 vCPUs (AMD EPYC, Intel Xeon).", "relaxation of the lowest candidates by B3LYP-D4 in C-PCM water, in PySCF, 4 runs (22 atoms): 298 to 551 s each on 8 vCPUs (AMD EPYC).", "vibrations by B3LYP-D4 in C-PCM water, in PySCF, 6 runs (22 atoms): 412 to 669 s each on 16 vCPUs (AMD EPYC, Intel Xeon).", "relaxation of the lowest candidates by B3LYP-D4 in C-PCM water, in PySCF, 5 runs (2 to 11 atoms): 12 to 139 s each on 4 vCPUs (AMD EPYC).", "vibrations by B3LYP-D4 in C-PCM water, in PySCF, 5 runs (2 to 11 atoms): 4 to 224 s each on 4 vCPUs (AMD EPYC).", "search by a learned potential (OrbMol-v2) plus a model of solvation, 2 runs (2 atoms): 11 to 13 s each on 4 vCPUs (AMD EPYC).", "def2-TZVPD single points in PySCF, in four functionals in SMD water, and in ωB97M-V also in C-PCM and a vacuum, 11 runs (2 to 22 atoms): 5 to 463 s each on 4 vCPUs (AMD EPYC)."]}